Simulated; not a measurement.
{"title": "an adsorbed RuCl₃ taking Cl from the terrace, and leaving as RuCl₄, on RuAl(110) with 6 Cl on the cell's terrace", "sort": "a metal adatom's uptake of a ligand, and its desorption", "process": "chemical etching, by neutral molecules or atoms in a vacuum, with no ions, light or solvent", "equation": "*RuCl₃ + *Cl → RuCl₄(g)", "notation": "A star marks an atom or group that is bound to the metal, and (g) one molecule in the gas. The adatom is written with every ligand that touches it, whether or not that also touches the terrace.", "surface": "RuAl(110), with one Ru adatom as *RuCl₃, and 6 further Cl on the terrace in each cell (6.0 per nm²). A learned potential relaxed 240 arrangements, and DFT 3 of the lowest that have just those ligands on the adatom, a further Cl near it and a whole terrace. The lowest that kept those ligands and the terrace in DFT is used, and another form may be lower.", "series": [{"series": "A metal's adatom takes a ligand from the terrace and desorbs (the element that it takes: Cl; the atoms of that element that it already has: 3; its other ligands, which are O atoms: 0; the atoms of that element on the cell's terrace: 6)", "what_changes": "the metal and its face", "here": "Ru on RuAl(110)"}, {"series": "A metal's adatom takes a ligand from the terrace and desorbs (the metal and its face: Ru on RuAl(110); the element that it takes: Cl; its other ligands, which are O atoms: 0; the atoms of that element on the cell's terrace: 6)", "what_changes": "the atoms of that element that it already has", "here": 3}, {"series": "A metal's adatom takes a ligand from the terrace and desorbs (the metal and its face: Ru on RuAl(110); the element that it takes: Cl; the atoms of that element that it already has: 3; its other ligands, which are O atoms: 0)", "what_changes": "the atoms of that element on the cell's terrace", "here": 6}], "method": {"slab": "The slab was cut from the bulk crystal, with 4 atomic layers. The lowest 2 are held at the bulk's places. For this record DFT relaxed all but the 32 held atoms of the slab's 74 (Al₃₂Ru₃₃Cl₉), in a periodic cell of 11.91 by 10.31 Å at 125° (1.00 nm²) that is 22.5 Å high.", "dft": "Plane-wave PAW DFT, with a cutoff of 510 eV (around which the plane waves fade out), a 3×3 mesh of k-points centred on Γ, Gaussian smearing of 0.2 eV and a dipole correction. Each gas is one molecule in a box, at the same cutoff. Structures were converged on r²SCAN+rVV10's own forces, to 0.03 eV/Å unless a doubt says otherwise, by our optimiser, in which a learned potential only chooses the next point. Each energy is then a single point with a search for lower electronic states, magnetic ones included. The values in rev-vdW-DF2 and RPBE are such single points on r²SCAN+rVV10's structures, and not those methods' own minima or saddles. RPBE has no dispersion term, so can put a state that dispersion binds, as it does a large adsorbed molecule, far too high.", "search": "Paths were searched with the potential PET-MAD (PET-MAD-S 1.6, learned from r²SCAN without spin), with D3(BJ) added. From 6 choices of reacting atoms it relaxed 378 poses with the bonds half made, tried to climb from 18 of them to saddles, and drove the bonds from 40 other starts, and found 45 paths, repeats included. The choices were of these sorts: with Cl pulled along the terrace; with Cl pulled off the terrace. 6 of the lowest paths were then tried in DFT. The record gives the lowest, preferring those without side reactions. Each saddle has a negative curvature in DFT, and was followed down on both sides. A lower path, or another reaction altogether, may exist. Beside those counts, a second search from 53 new starts, with another learned potential, offered DFT two further paths. The path that is given came from it. Lastly, a learned potential tried 9 hops, turns and uptakes, in search of a lower route, with any minima that the terrace's symmetry or an exchange of like atoms relates taken as one. That gave none.", "zero_point_terms": "They are harmonic, from the vibrations of 15 atoms at and around the reacting bonds, with all the others held.", "warnings": "The optimiser's points go through the program's interface for dynamics, which can warn of a trajectory's energy whenever the search jumps to an unrelated structure. A real change of electronic state at a given structure shows against its single point, and is then listed as a doubt."}, "known_errors": ["This sort of step hasn't been checked against measurements. In a related check of 14 measured bonds of H, O, Cl and I atoms to metals, r²SCAN+rVV10 overbound by a mean 12% (28% in the four with a halogen), where RPBE erred by 5%.", "In 25 such steps whose site and path were searched again, from other seeds and harder, the barrier moved by a mean 0.09 eV (16%). It fell by 0.1 to 0.2 eV in four, and rose by 0.1 to 0.5 eV in six. ", "Energies are electronic ones, extrapolated to no smearing, with no zero-point, thermal or entropy terms and no spin–orbit coupling. They hold for this slab and coverage, and the slab's size wasn't varied for this case.", "The adatom stands for one that a step edge, an ion or earlier etching has supplied, and the cost of making it isn't included. Real metals often etch through a thicker reacted layer, or as dimers and trimers, which weren't calculated."], "doubts": ["The leaving molecule has an open shell, for which semilocal DFT without spin–orbit coupling is less sure. That bears only on the energies to the gas.", "Some of these results are doubtful; see the notes after them."], "reacting_bonds": {"mechanism_searched": "The adatom binds one more Cl, which may also stay bound to the terrace. The path ends at the adsorbed RuCl₄, if that has a minimum, and the desorption is then given only as an energy.", "bonds_to_form": ["Ru65–Cl69"], "bonds_free_to_break_or_stay": ["Ru54–Cl69", "Ru55–Cl69", "Al60–Cl69"]}, "outcome": "One saddle was found on the path. The step's largest rise is from the path's end to the products apart. At the path's end the new ligand is on 4 terrace atoms.", "values": [{"quantity": "barrier", "definition": "The energy of the saddle less that of the surface before the step.", "eV": {"r²SCAN+rVV10": 0.1, "rev-vdW-DF2": 0.18, "RPBE": 0.35}, "agreement": "The slab's 2 methods with dispersion span 0.08 eV.", "zero_point_term_to_add_eV": {"r²SCAN+rVV10": -0.01}}, {"quantity": "reverse barrier", "definition": "The energy of the saddle less that of the path's end.", "eV": {"r²SCAN+rVV10": 0.26, "rev-vdW-DF2": 0.12, "RPBE": -0.01}, "agreement": "The slab's 2 methods with dispersion span 0.14 eV, or 54% of r²SCAN+rVV10's value.", "zero_point_term_to_add_eV": {"r²SCAN+rVV10": 0.0}}, {"quantity": "largest rise", "definition": "Each method's own largest rise from one state to a later one, between the reactants and the products, among the states that it calculated. In r²SCAN+rVV10 it's from the path's end to the products apart.", "eV": {"r²SCAN+rVV10": 5.35, "rev-vdW-DF2": 4.73, "RPBE": 2.45}, "agreement": "The slab's 2 methods with dispersion span 0.62 eV, or 12% of r²SCAN+rVV10's value.", "zero_point_term_to_add_eV": {"r²SCAN+rVV10": -0.04}}, {"quantity": "reaction energy", "definition": "The energy of the products apart less that of the surface before the step. It's negative where the step releases energy. The surface after is the lowest of 6 relaxed forms.", "eV": {"r²SCAN+rVV10": 5.18, "rev-vdW-DF2": 4.73, "RPBE": 2.45}, "agreement": "The slab's 2 methods with dispersion agree on the sign, and span 0.45 eV, or 9% of r²SCAN+rVV10's value. RPBE, without dispersion, has the same sign as r²SCAN+rVV10.", "zero_point_term_to_add_eV": {"r²SCAN+rVV10": -0.04}}, {"quantity": "reaction energy before anything leaves", "definition": "The energy of the path's end less that of the surface before the step. The path's end may not be the adsorbed product's lowest form.", "eV": {"r²SCAN+rVV10": -0.17, "rev-vdW-DF2": 0.06, "RPBE": 0.36}, "agreement": "The slab's 2 methods with dispersion disagree on the sign, and span 0.23 eV, or 135% of r²SCAN+rVV10's value. RPBE, without dispersion, has the opposite sign to r²SCAN+rVV10.", "zero_point_term_to_add_eV": {"r²SCAN+rVV10": -0.01}}, {"quantity": "desorption energy of what leaves", "definition": "The energy of the products apart less that of the path's end. It includes the surface's relaxation afterwards, and no barrier to it was searched for. The path's end may not be the adsorbed product's lowest form.", "eV": {"r²SCAN+rVV10": 5.35, "rev-vdW-DF2": 4.68, "RPBE": 2.09}, "agreement": "The slab's 2 methods with dispersion agree on the sign, and span 0.67 eV, or 13% of r²SCAN+rVV10's value. RPBE, without dispersion, has the same sign as r²SCAN+rVV10.", "zero_point_term_to_add_eV": {"r²SCAN+rVV10": -0.04}}, {"quantity": "reaction energy to the lowest adsorbed product found", "definition": "The energy of the lowest adsorbed product found, less that of the surface before the step. It came from a later check, which compared the minima that DFT had already met with any new ones that a learned potential proposed and DFT relaxed. No path to it is given. In it the adatom is on 4 terrace atoms, and has Cl at 2.34 Å (on 1 terrace atom), Cl at 2.34 Å (on 1 terrace atom), Cl at 2.40 Å (on 2 terrace atoms) and Cl at 2.41 Å (on 2 terrace atoms).", "eV": {"r²SCAN+rVV10": -0.51, "rev-vdW-DF2": -0.59, "RPBE": -0.25}, "agreement": "The slab's 2 methods with dispersion agree on the sign, and span 0.08 eV, or 16% of r²SCAN+rVV10's value. RPBE, without dispersion, has the same sign as r²SCAN+rVV10."}, {"quantity": "desorption energy from the lowest adsorbed product found", "definition": "The energy of the products apart less that of this adsorbed product. No barrier to it was searched for.", "eV": {"r²SCAN+rVV10": 5.69, "rev-vdW-DF2": 5.32, "RPBE": 2.7}, "agreement": "The slab's 2 methods with dispersion agree on the sign, and span 0.37 eV, or 7% of r²SCAN+rVV10's value. RPBE, without dispersion, has the same sign as r²SCAN+rVV10."}], "rate_constants": {"about": "log₁₀ of rates in s⁻¹ over one saddle at one site, by harmonic transition-state theory. Each takes its method's energies, and r²SCAN+rVV10's quantum vibrations of the atoms that the zero-point terms cover, with those under 50 cm⁻¹ raised to that. The spread is that of the methods with dispersion. It isn't the whole error, since tunnelling, other paths, anharmonic motion and the other atoms' entropy are left out. None is given where a barrier is too low for the theory, or from a molecule that the method binds by under 3kT. They haven't been checked against measurements, and aren't rates of growth or etching.", "tables": [{"of": "From the surface before the step over the saddle. The products lie above this saddle, so the whole step can be far slower.", "rates": [{"celsius": 25, "log10_per_second": {"r²SCAN+rVV10": 10.6, "rev-vdW-DF2": 9.3, "RPBE": 6.4}, "spread_in_decades": 1.3}, {"celsius": 250, "log10_per_second": {"r²SCAN+rVV10": 11.3, "rev-vdW-DF2": 10.6, "RPBE": 8.9}, "spread_in_decades": 0.7}, {"celsius": 600, "log10_per_second": {"r²SCAN+rVV10": 11.7, "rev-vdW-DF2": 11.3, "RPBE": 10.3}, "spread_in_decades": 0.4}]}, {"of": "Backwards from the path's end over the saddle.", "rates": [{"celsius": 25, "log10_per_second": {"r²SCAN+rVV10": 7.7, "rev-vdW-DF2": 10.1, "RPBE": null}, "spread_in_decades": 2.4}, {"celsius": 250, "log10_per_second": {"r²SCAN+rVV10": 9.6, "rev-vdW-DF2": 11.0, "RPBE": null}, "spread_in_decades": 1.4}, {"celsius": 600, "log10_per_second": {"r²SCAN+rVV10": 10.7, "rev-vdW-DF2": 11.5, "RPBE": null}, "spread_in_decades": 0.8}]}]}, "notes": ["In the surface after the step the other adsorbed Cl atoms are in the lowest arrangement that was relaxed for this record, so the energies to the gas include their rearranging.", "In rev-vdW-DF2 the atoms' moments differ much from r²SCAN+rVV10's in the surface before the step, the saddle, the path's end and the surface after the step.", "In RPBE the atoms' moments differ much from r²SCAN+rVV10's in the surface before the step, the saddle, the path's end and the surface after the step."], "states": {"about": "All of these are r²SCAN+rVV10's, unless a key names another method. An atom's number is its place in the cell, and a bonded neighbour is any atom within about 1.3 times the sum of the covalent radii, which at a saddle can be a mere contact. Energies count from the surface before the step, with any arriving gas far away. An imaginary wavenumber is from DFT's curvature along a direction that the optimiser's model gave, so its size is a lower limit. Atoms' moments are Hirshfeld's. Where a molecule has no bound empty level, its LUMO is a state of its box. A d band's centre is taken from 10 eV below the Fermi level to 5 eV above. The dipole is the whole cell's, and is positive where its positive end is on top.", "in_order": [{"state": "the surface before the step", "is": "a minimum", "energy_eV": 0.0, "lengths_Å": {"Ru65–Cl69": 3.5, "Ru54–Cl69": 2.65, "Ru55–Cl69": 2.65, "Al60–Cl69": 2.53}, "bonded_neighbours_Å": {"Ru54": "Cl73 2.46, Cl69 2.65, Al60 2.53, Al59 2.56, Al44 2.56, Al62 2.59, Al46 2.62, Al57 2.72, Ru39 2.96, Ru52 2.97, Ru38 3.03, Ru56 3.06", "Ru55": "Cl74 2.46, Cl69 2.65, Al60 2.53, Al63 2.56, Al45 2.56, Al62 2.59, Al47 2.62, Al61 2.72, Ru39 2.96, Ru53 2.97, Ru34 3.03, Ru49 3.06", "Al60": "Ru37 2.42, Ru39 2.49, Ru54 2.53, Ru55 2.53, Ru52 2.57, Ru53 2.57, Cl69 2.53, Cl72 2.61, Al44 2.84, Al45 2.84, Al58 2.95, Al62 3.11", "Ru65": "Cl66 2.27, Cl67 2.35, Cl68 2.35, Al64 2.41, Al62 2.96, Ru49 2.84, Ru56 2.85", "Cl69": "Al62 2.38, Al60 2.53, Ru55 2.65, Ru54 2.65"}, "bader_charges_e": {"Ru54": -1.34, "Ru55": -1.34, "Al60": 2.17, "Ru65": 0.3, "Cl69": -0.7}, "moments_muB": {"cell": 7.13, "Ru54": 0.05, "Ru55": 0.05, "Al60": 0.0, "Ru65": 1.67, "Cl69": 0.02}, "work_function_eV": 5.39, "d_band_centres_from_the_fermi_level_eV": {"Ru54": -1.39, "Ru55": -1.39, "Ru65": -1.77}, "cell's_moment_by_method_muB": {"r²SCAN+rVV10": 7.1, "rev-vdW-DF2": 1.9, "RPBE": 2.1}, "dipole_e_Å": -0.3}, {"state": "the path's start", "is": "a minimum", "energy_eV": 0.0, "lengths_Å": {"Ru65–Cl69": 3.51, "Ru54–Cl69": 2.65, "Ru55–Cl69": 2.65, "Al60–Cl69": 2.53}}, {"state": "the saddle", "is": "a saddle", "energy_eV": 0.1, "lengths_Å": {"Ru65–Cl69": 3.29, "Ru54–Cl69": 2.66, "Ru55–Cl69": 2.66, "Al60–Cl69": 2.55}, "angles_deg": {"Ru54–Cl69–Ru65": 96, "Ru55–Cl69–Ru65": 96, "Al60–Cl69–Ru65": 134}, "imaginary_wavenumber_per_cm": 78, "bonded_neighbours_Å": {"Ru54": "Cl73 2.45, Cl69 2.66, Al60 2.53, Al59 2.56, Al44 2.56, Al62 2.59, Al46 2.62, Al57 2.72, Ru39 2.96, Ru52 2.97, Ru56 3.03, Ru38 3.04", "Ru55": "Cl74 2.45, Cl69 2.66, Al60 2.53, Al63 2.56, Al45 2.56, Al62 2.59, Al47 2.62, Al61 2.72, Ru39 2.96, Ru53 2.97, Ru49 3.03, Ru34 3.04", "Al60": "Ru37 2.42, Ru39 2.48, Ru55 2.53, Ru54 2.53, Ru52 2.57, Ru53 2.57, Cl72 2.55, Cl69 2.55, Al45 2.83, Al44 2.83, Al58 2.94, Al62 3.10", "Ru65": "Cl66 2.36, Cl68 2.36, Cl67 2.36, Al64 2.43, Al62 2.81, Ru49 2.81, Ru56 2.81", "Cl69": "Al62 2.38, Al60 2.55, Ru55 2.66, Ru54 2.66"}, "bader_charges_e": {"Ru54": -1.33, "Ru55": -1.33, "Al60": 2.17, "Ru65": 0.24, "Cl69": -0.7}, "moments_muB": {"cell": 6.14, "Ru54": 0.02, "Ru55": 0.02, "Al60": 0.0, "Ru65": 1.88, "Cl69": 0.03}, "work_function_eV": 5.18, "dipole_e_Å": -0.18}, {"state": "the path's end", "is": "a minimum", "energy_eV": -0.17, "lengths_Å": {"Ru65–Cl69": 2.82, "Ru54–Cl69": 2.72, "Ru55–Cl69": 2.72, "Al60–Cl69": 2.64}, "bonded_neighbours_Å": {"Ru54": "Cl73 2.44, Cl69 2.72, Al60 2.53, Al44 2.56, Al59 2.57, Al62 2.58, Al46 2.62, Al57 2.73, Ru52 2.95, Ru39 2.97, Ru56 3.01, Ru38 3.03", "Ru55": "Cl74 2.44, Cl69 2.72, Al60 2.53, Al45 2.56, Al63 2.57, Al62 2.58, Al47 2.62, Al61 2.73, Ru53 2.95, Ru39 2.97, Ru49 3.01, Ru34 3.03", "Al60": "Ru37 2.43, Ru39 2.47, Ru55 2.53, Ru54 2.53, Ru53 2.57, Ru52 2.57, Cl72 2.51, Cl69 2.64, Al45 2.83, Al44 2.83, Al58 2.92, Al62 3.06", "Ru65": "Cl68 2.35, Cl67 2.35, Cl66 2.75, Cl69 2.82, Al64 2.56, Al62 2.59, Ru56 2.79, Ru49 2.79", "Cl69": "Al62 2.43, Al60 2.64, Ru55 2.72, Ru54 2.72, Ru65 2.82"}, "bader_charges_e": {"Ru54": -1.33, "Ru55": -1.33, "Al60": 2.17, "Ru65": 0.22, "Cl69": -0.68}, "moments_muB": {"cell": 6.76, "Ru54": 0.04, "Ru55": 0.04, "Al60": 0.01, "Ru65": 2.21, "Cl69": 0.07}, "work_function_eV": 4.91, "dipole_e_Å": -0.03, "other_bonds_since_the_reactants": "Ru50–Cl66, Ru51–Cl66, Al58–Cl66 and Al64–Cl66 formed, and Ru65–Cl66 parted"}, {"state": "the surface after the step", "is": "a minimum", "bonded_neighbours_Å": {"Ru54": "Cl73 2.49, Cl72 2.50, Al62 2.59, Al57 2.60, Al59 2.63, Al60 2.65, Al46 2.68, Al44 2.68, Ru52 2.96, Ru56 2.97, Ru38 3.05, Ru39 3.11", "Ru55": "Cl74 2.50, Cl70 2.51, Al63 2.56, Al60 2.57, Al62 2.63, Al61 2.65, Al45 2.66, Al47 2.67, Ru53 2.92, Ru49 2.97, Ru34 3.07, Ru39 3.08", "Al60": "Cl73 2.34, Ru39 2.49, Ru37 2.50, Ru53 2.54, Ru55 2.57, Ru52 2.62, Ru54 2.65, Al45 2.88, Al44 2.92, Al62 2.94, Al58 2.95"}, "bader_charges_e": {"Ru54": -1.23, "Ru55": -1.3, "Al60": 2.06}, "moments_muB": {"cell": 0.6, "Ru54": -0.04, "Ru55": -0.12, "Al60": 0.0}, "work_function_eV": 4.93, "cell's_moment_by_method_muB": {"r²SCAN+rVV10": 0.6, "rev-vdW-DF2": 0.0, "RPBE": 0.0}, "dipole_e_Å": -0.05}, {"state": "the leaving gas", "is": "a molecule of RuCl₄", "lengths_Å": {"Ru65–Cl69": 2.23}, "bonded_neighbours_Å": {"Ru65": "Cl66 2.23, Cl69 2.23, Cl68 2.23, Cl67 2.23", "Cl69": "Ru65 2.23"}, "bader_charges_e": {"Ru65": 1.43, "Cl69": -0.36}, "moments_muB": {"molecule": 4.0, "Ru65": 2.68, "Cl66": 0.33, "Cl67": 0.33, "Cl68": 0.33}, "homo_lumo_gap_eV": {"r²SCAN+rVV10": 1.31}}]}, "structures": {"about": "Positions in Å of the reacting groups and the atoms that hold them, with the vacuum along +z. The minima and saddles are r²SCAN+rVV10's. The slab is periodic in its plane, so two bonded atoms may be printed a cell apart.", "the path's start": "Ru49 3.01 4.13 12.40; Ru50 5.97 0.05 12.29; Ru51 5.97 4.16 12.29; Ru54 -0.04 0.08 12.34; Ru55 -0.04 4.13 12.34; Ru56 3.01 0.08 12.40; Al58 7.41 2.10 12.16; Al60 -1.55 2.10 12.13; Al62 1.56 2.11 12.16; Al64 4.53 2.11 12.07; Ru65 3.61 2.11 14.30; Cl66 5.36 2.10 15.76; Cl67 2.93 -0.10 14.76; Cl68 2.93 4.31 14.76; Cl69 0.11 2.10 14.04", "the saddle": "Ru49 2.99 4.15 12.38; Ru50 5.98 0.06 12.32; Ru51 5.98 4.15 12.32; Ru54 -0.04 0.07 12.34; Ru55 -0.04 4.13 12.34; Ru56 2.99 0.06 12.37; Al58 7.43 2.10 12.14; Al60 -1.54 2.10 12.12; Al62 1.56 2.10 12.15; Al64 4.49 2.10 12.07; Ru65 3.42 2.11 14.25; Cl66 5.65 2.10 15.01; Cl67 2.90 -0.14 14.76; Cl68 2.90 4.35 14.76; Cl69 0.14 2.10 14.05", "the path's end": "Ru49 2.98 4.17 12.37; Ru50 5.99 0.07 12.34; Ru51 5.99 4.14 12.34; Ru54 -0.03 0.07 12.34; Ru55 -0.03 4.14 12.34; Ru56 2.98 0.04 12.37; Al58 7.47 2.10 12.11; Al60 -1.52 2.10 12.11; Al62 1.54 2.10 12.11; Al64 4.41 2.10 12.10; Ru65 3.01 2.10 14.24; Cl66 5.76 2.10 14.15; Cl67 2.96 -0.19 14.77; Cl68 2.96 4.40 14.77; Cl69 0.19 2.11 14.13"}, "notes_on_the_results": {"doubts": ["In r²SCAN+rVV10 this slab is slightly lower with weak magnetic moments, which may be an artefact of the functional.", "At the saddle none of the step's own bonds is clearly forming or breaking: each is either well beyond a bond's length or little changed by the unstable mode, in which Cl66 moves most. So it's either a very loose saddle or that of another motion on the way, such as a group's turning. Values that rest on it are this path's, and a better path may lie lower.", "The program warned of the electronic state or energy of the surface after the step (changed order).", "The relaxation of the leaving gas ran out of steps, with a largest force of 0.04 eV/Å."]}, "run_times": ["search for an adatom's site with the learned potential PET-MAD and D3(BJ), 2 runs (74 atoms): 585 to 626 s each on 16 vCPUs (AMD EPYC).", "r²SCAN+rVV10 relaxation, with the learned potential PET-MAD choosing the steps, 15 runs (69 to 74 atoms): 120 to 4,335 s each on 16 vCPUs (AMD EPYC, AMD EPYC 9755, Intel Xeon, Intel Xeon 6975P-C, Intel Xeon Platinum 8488C).", "r²SCAN+rVV10 single point, with a search for lower electronic states, 18 runs (69 to 74 atoms): 550 to 3,049 s each on 16 vCPUs (AMD EPYC, AMD EPYC 9755, AMD EPYC 9R45, Intel Xeon).", "r²SCAN+rVV10 relaxations of a molecule in the DFT code, from several shapes and spins (5 atoms): 979 s on 8 vCPUs (AMD EPYC).", "starts for a second search with the learned potential PET-MAD and D3(BJ), 2 runs (74 atoms): 176 to 232 s each on 8 vCPUs (AMD EPYC).", "searches for saddles and their ends with a learned potential, and not DFT, 6 runs (74 atoms): 1 to 30 s each on one shared H100.", "single points on a second search's paths with the learned potential PET-MAD and D3(BJ), 2 runs (74 atoms): 60 to 63 s each on 4 vCPUs (AMD EPYC).", "search for the step's paths with the learned potential PET-MAD and D3(BJ), 2 runs (74 atoms): 1,367 to 1,451 s each on 16 vCPUs (AMD EPYC, Intel Xeon).", "r²SCAN+rVV10 search for saddles and their ends in the DFT code, with the learned potential PET-MAD choosing the steps (74 atoms): 9,194 s on 16 vCPUs (Intel Xeon).", "relaxations with the learned potential PET-MAD and D3(BJ) (69 atoms): 386 s on 8 vCPUs (AMD EPYC).", "r²SCAN+rVV10 relaxation of a molecule in the DFT code, with the learned potential PET-MAD choosing the steps, 3 runs (5 atoms): 176 to 207 s each on 8 vCPUs (AMD EPYC, Intel Xeon).", "r²SCAN+rVV10 single point of a molecule in the DFT code, with a search for lower electronic states, 2 runs (5 atoms): 45 to 138 s each on 8 vCPUs (AMD EPYC, Intel Xeon).", "rev-vdW-DF2 single point of a molecule in the DFT code, with a search for lower electronic states (5 atoms): 43 s on 8 vCPUs (AMD EPYC).", "RPBE single point of a molecule in the DFT code, with a search for lower electronic states (5 atoms): 22 s on 8 vCPUs (AMD EPYC).", "rev-vdW-DF2 single point, with a search for lower electronic states, 2 runs (74 atoms): 192 to 292 s each on 16 vCPUs (AMD EPYC, AMD EPYC 9755).", "RPBE single point, with a search for lower electronic states, 2 runs (74 atoms): 342 to 716 s each on 16 vCPUs (AMD EPYC 9755, Intel Xeon).", "rev-vdW-DF2 single points on 3 structures in the DFT code, with a search for lower electronic states (74 atoms): 429 s on 16 vCPUs (AMD EPYC).", "RPBE single points on 3 structures in the DFT code, with a search for lower electronic states (74 atoms): 549 s on 16 vCPUs (AMD EPYC).", "r²SCAN+rVV10 force constants by finite differences in the DFT code, 4 runs (69 to 74 atoms): 1,675 to 8,057 s each on 16 vCPUs (AMD EPYC, Intel Xeon).", "r²SCAN+rVV10 force constants by finite differences in the DFT code (5 atoms): 227 s on 8 vCPUs (AMD EPYC).", "relaxations with a learned potential, and not DFT (74 atoms): 1 s on one shared H100."]}